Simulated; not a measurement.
{"formula": "C9H12N2O4", "space_group": "P2_1", "property": "Bader charges", "method": {"name": "r²SCAN+rVV10, with Bader's analysis of the density", "program": "our DFT code", "known_error": "In our tests on over 100 crystals, our DFT code's and VASP's mean charges of an element differed by 0.01 e in the median, and by about 0.3 e at most, in perchlorates, where our DFT code's match a calculation with all the electrons."}, "notes": ["Sites are numbered by element in the order of the structure's list, and are given only where an element's atoms differ by 0.05 e or more.", "A Bader charge is not an oxidation state: in a salt it's usually smaller, and in an alloy it also counts how the atoms share the space.", "Our own script averages the atoms' charges, and gives any maximum of the density on a bond between two like atoms of a non-metal or metalloid to those atoms.", "The remaining notes are on the crystal's structure and ground state.", "In a crystal of molecules, the gap in r²SCAN+rVV10 was typically 35 to 45% narrower than by G₀W₀ in our tests."], "structure": {"cell": {"a": 6.053, "b": 5.331, "c": 14.367, "beta": 93.22}, "sites": [["C", "2a", 0.0133, 0, 0.0886], ["C", "2a", 0.0307, 0.2508, 0.7579], ["C", "2a", 0.0376, 0.586, 0.6407], ["C", "2a", 0.0562, 0.7711, 0.1473], ["C", "2a", 0.1355, 0.7851, 0.5972], ["C", "2a", 0.1498, 0.4584, 0.7143], ["C", "2a", 0.3483, 0.8559, 0.628], ["C", "2a", 0.3643, 0.5323, 0.7432], ["C", "2a", 0.4646, 0.732, 0.7003], ["H", "2a", 0.029, 0.9555, 0.0148], ["H", "2a", 0.0723, 0.6406, 0.2908], ["H", "2a", 0.0488, 0.8842, 0.5405], ["H", "2a", 0.0824, 0.9302, 0.8335], ["H", "2a", 0.1274, 0.0265, 0.3831], ["H", "2a", 0.1566, 0.5655, 0.9042], ["H", "2a", 0.2113, 0.6751, 0.1371], ["H", "2a", 0.2738, 0.2039, 0.0707], ["H", "2a", 0.345, 0.1522, 0.9192], ["H", "2a", 0.3695, 0.2895, 0.2773], ["H", "2a", 0.455, 0.4318, 0.7987], ["H", "2a", 0.4922, -0.0016, 0.9922], ["O", "2a", 0.1625, 0.1945, 0.1176], ["O", "2a", 0.3414, 0.1832, 0.5232], ["O", "2a", 0.3571, 0.6218, 0.3923], ["O", "2a", 0.4462, 0.1697, 0.9767], ["N", "2a", 0.1357, 0.1112, 0.8368], ["N", "2a", 0.4514, 0.0673, 0.5831]], "relaxed_in": "r²SCAN+rVV10", "starting_structure": "a measured one from the Crystallography Open Database"}, "values": {"mean_charges_e": {"C": 0.14, "H": 0.25, "O": -0.87, "N": -0.35}, "charges_of_unlike_sites_e": {"C1": 0.53, "C2": 0.24, "C3": -0.02, "C4": 0.24, "C5": 0.01, "C6": -0.02, "C7": 0.23, "C8": -0.02, "C9": 0.01, "H1": 0.04, "H2": 0.11, "H3": 0.12, "H4": 0.43, "H5": 0.11, "H6": 0.01, "H7": 0.07, "H8": 0.62, "H9": 0.63, "H10": 0.11, "H11": 0.07, "H12": 0.63, "O1": -1.19, "O2": -0.49, "O3": -0.51, "O4": -1.28, "N1": -1.07, "N2": 0.37}, "mean_basin_volumes_Å3": {"C": 9.6, "H": 4.7, "O": 16.6, "N": 10.3}}, "ground_state": {"method": "r²SCAN+rVV10", "program": "our DFT code", "energy_above_hull_meV_per_atom": 333, "magnetic_order": "none"}, "notes_on_the_results": {"notes": ["The remaining notes are on the crystal's structure and ground state.", "Its volume ends 8% smaller than in the measured structure from which it began. The calculation leaves out thermal and zero-point expansion."]}, "run_times": {"this_property": ["Our DFT code, r²SCAN+rVV10 single point with Bader charges (54 atoms, 80 k-points): 37 s on 16 vCPUs (AMD EPYC)."]}}